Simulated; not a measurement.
{"formula": "Y4ZnBi", "space_group": "F-43m", "property": "electric field gradients and quadrupole couplings", "method": {"name": "r²SCAN", "program": "dft", "known_error": "In our tests on 74 crystals, none a known magnet or with a U, 83 quadrupole couplings lay typically 10% from the measured ones, but small ones can be far off, and in four salts with nearly degenerate d orbitals Fe's Mössbauer splittings were mostly 1.6 to 3 times too large."}, "notes": ["The gradients are for atoms at rest. Vzz is the tensor's principal value of largest size. A coupling is the size of eQVzz/h, for the isotope's tabulated quadrupole moment Q (Stone, IAEA, INDC(NDS)-0833, 2021, and for Bi arXiv:2503.19488). A site's number counts its element's sites in the structure's order. The gradients are calculated with harder PAW data than usual, which can change the gradients at elements other than Bi by about a tenth.", "Spin–orbit coupling is left out, which can move the gradients at and beside Bi. In our tests it moved some heavy elements' by next to nothing, and Bi's in Bi₂Se₃ by over half.", "The gradients are those of the magnetic state, whose order, uneven filling of the orbitals or slight distortion can give a site a gradient or an asymmetry that the structure's symmetry forbids. Where it makes a site's atoms differ, the largest is given. An NQR line leaves out the hyperfine field of that order, which would split it."], "caution": "Some of these results are doubtful; see the notes after them.", "values": {"sites": {"Y1": {"Vzz_1e21_V_per_m2": 2.46, "asymmetry": 0.0}, "Y2": {"Vzz_1e21_V_per_m2": 2.55, "asymmetry": 0.44}, "Y3": {"Vzz_1e21_V_per_m2": -7.65, "asymmetry": 0.2}, "Zn": {"Vzz_1e21_V_per_m2": 6.14, "asymmetry": 0.0, "isotope": "67Zn", "quadrupole_coupling_size_MHz": 18.1, "highest_NQR_line_MHz": 5.43}, "Bi": {"Vzz_1e21_V_per_m2": -27.2, "asymmetry": 0.0, "Vzz_axis": "along ⟨111⟩", "isotope": "209Bi", "quadrupole_coupling_size_MHz": 278, "highest_NQR_line_MHz": 46.3}}}, "structure": {"cell": {"a": 14.029}, "sites": [["Y", "16e", 0.1132, 0.1132, 0.1132], ["Y", "24f", 0.3113, 0, 0], ["Y", "24g", 0.5636, 0.25, 0.25], ["Zn", "16e", 0.899, 0.899, 0.899], ["Bi", "16e", 0.346, 0.346, 0.346]], "relaxed_in": "r²SCAN", "starting_structure": "a calculated one from the Alexandria database"}, "ground_state": {"method": "r²SCAN", "program": "dft", "energy_above_hull_meV_per_atom": 79, "magnetic_order": "ferromagnetic"}, "notes_on_the_results": {"notes": ["Among the atoms of Bi, Vzz lies along 4 different directions.", "By Löwdin's projections, Bi's p orbital along the axis of Vzz holds 1.31 electrons, and the two across it 1.28 each on average. These counts move charge from anions to cations, so they compare only between sites with like neighbours, and to about 0.03 electron. In our tests an imbalance of under 0.2 electron followed the gradient poorly.", "At Y1, Y2, Y3 and Zn, a coarser mesh of k-points may change the gradient by up to a quarter, or by 0.04 × 10²¹ V/m² where it is small.", "The remaining notes are on the crystal's structure and ground state.", "DFT often gives a metal weak moments that the real one lacks, so this one's may not be real."]}, "run_times": {"this_property": ["r²SCAN single point with electric field gradients, 2 runs (24 atoms, spin-polarised, 800 eV cutoff): 5.8 min (5×5×5 k-mesh) and 10 min (7×7×7 k-mesh) on 16 vCPUs (Intel Xeon).", "r²SCAN single point (24 atoms, 128 k-points, spin-polarised): 1.7 min on 16 vCPUs (Intel Xeon).", "Together these used 4.7 vCPU-hours."]}}